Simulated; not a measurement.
{"formula": "TcICl3", "space_group": "Cc", "property": "Bader charges", "method": {"name": "r²SCAN+rVV10, with Bader's analysis of the density", "program": "our DFT code", "known_error": "In our tests on over 100 crystals, our DFT code's and VASP's mean charges of an element differed by 0.01 e in the median, and by about 0.3 e at most, in perchlorates, where our DFT code's match a calculation with all the electrons."}, "notes": ["Sites are numbered by element in the order of the structure's list, and are given only where an element's atoms differ by 0.05 e or more.", "A Bader charge is not an oxidation state: in a salt it's usually smaller, and in an alloy it also counts how the atoms share the space.", "Our own script averages the atoms' charges, and gives any maximum of the density on a bond between two like atoms of a non-metal or metalloid to those atoms.", "The values leave out spin–orbit coupling.", "The remaining notes are on the crystal's structure and ground state.", "Without a U, the gap in r²SCAN+rVV10 of a compound with moments on an open d shell can be several times too narrow.", "With spin–orbit coupling a gap in r²SCAN+rVV10 is usually too narrow, so it needn't be nearer the real one than the gap without.", "r²SCAN+rVV10 can choose the wrong magnetic order, or give one to a crystal that really has none."], "structure": {"cell": {"a": 7.24, "b": 15.423, "c": 6.052, "beta": 123.66}, "sites": [["Tc", "4a", 0, 0.0661, 0], ["I", "4a", 0.2621, 0.1811, 1.0081], ["Cl", "4a", 0.2213, 0.0516, 0.472], ["Cl", "4a", 0.2688, 0.3349, 0.4974], ["Cl", "4a", 0.2751, 0.4467, 0.0289]], "relaxed_in": "r²SCAN+rVV10", "starting_structure": "a calculated one from the Alexandria database"}, "values": {"mean_charges_e": {"Tc": 1.49, "I": -0.1, "Cl": -0.46}, "charges_of_unlike_sites_e": {"Cl1": -0.48, "Cl2": -0.43, "Cl3": -0.48}, "mean_basin_volumes_Å3": {"Tc": 13.4, "I": 42.3, "Cl": 28.3}}, "ground_state": {"method": "r²SCAN+rVV10", "program": "our DFT code", "energy_above_hull_meV_per_atom": 10, "magnetic_order": "antiferromagnetic"}, "run_times": {"this_property": ["Our DFT code, r²SCAN+rVV10 single point with Bader charges (20 atoms, 72 k-points, spin-polarised): 2.1 min on 16 vCPUs (Intel Xeon)."]}}